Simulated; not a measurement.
{"formula": "Na6CdCl8", "space_group": "Fm-3m", "property": "electronic permittivity and Born charges", "method": {"name": "HSE06 perturbation theory, with the ions held, on the structure from r²SCAN", "program": "dft", "known_error": "In our tests of HSE06 on 19 crystals without moments, the electronic permittivity was typically 2% from the measured one, and at worst 35% too low."}, "notes": ["The indices and the reflectance, at normal incidence, hold well below the gap and above the vibrations, and the polarisability is by Clausius and Mossotti's relation.", "Tensors have x along a and y in the plane of a and b, and a Born tensor is that of the atom at its site's listed position, with a row for each direction of the field. An element's sites are numbered in the structure's order.", "The structure's stability wasn't tested in HSE06.", "The remaining notes are on the crystal's structure and ground state.", "The gap of a halide in r²SCAN is typically 25 to 35% too narrow, by our tests."], "values": {"electronic_permittivity": 2.48, "refractive_index": 1.57, "principal_refractive_indices": [1.574, 1.574, 1.574], "birefringence": 0.0, "reflectance_below_the_gap": 0.05, "electronic_polarisability_Å3_per_formula_unit": 27.8, "electronic_permittivity_tensor": [[2.48, 0, 0], [0, 2.48, 0], [0, 0, 2.48]], "born_charges_e": [{"site": "Na", "mean": 1.1, "tensor": [[1.1, 0, 0], [0, 1.1, 0.21], [0, 0.21, 1.1]]}, {"site": "Cd", "mean": 2.16}, {"site": "Cl1", "mean": -1.09}, {"site": "Cl2", "mean": -1.1, "tensor": [[-1.23, 0, 0], [0, -1.03, 0], [0, 0, -1.03]]}]}, "structure": {"cell": {"a": 11.217}, "sites": [["Na", "24d", 0, 0.25, 0.25], ["Cd", "4a", 0, 0, 0], ["Cl", "8c", 0.25, 0.25, 0.25], ["Cl", "24e", 0.2361, 0, 0]], "relaxed_in": "r²SCAN", "starting_structure": "a calculated one from the Materials Project"}, "ground_state": {"method": "r²SCAN", "program": "dft", "energy_above_hull_meV_per_atom": 0, "magnetic_order": "none"}, "run_times": {"this_property": ["HSE06 single point (15 atoms, 2×2×2 k-mesh): 5 s on 16 vCPUs (AMD EPYC).", "HSE06 DFPT permittivity and Born charges with their ground state (15 atoms, 2×2×2 k-mesh, further k-points of its own for the field's response): 18 s on 16 vCPUs (AMD EPYC).", "Together these used 6.1 vCPU-minutes."]}}